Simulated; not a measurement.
{"formula": "FeRh6Pt", "space_group": "P-6m2", "property": "plasma frequency and Fermi velocity", "method": {"name": "r²SCAN", "program": "The DFT code and BoltzTraP2 26.3.1", "known_error": "In our tests on 28 metals, its plasma frequencies missed the measured ones by 13% in the median and were mostly too high, most of all in the magnets Fe and FeSn, at 1.7 and 2.6 times the measured."}, "notes": ["BoltzTraP2 interpolated the bands from 7530 irreducible k-points. The sums over the Fermi surface are at 300 K, without spin–orbit coupling, averaged over magnetic domains. The plasma frequency is Drude's, unscreened. All electrons are taken to have one mean free path λ, which isn't calculated. Correlations that make electrons heavier are left out.", "These are the figures of the magnetic order that is given, and can change much with that order.", "The remaining notes are on the crystal's structure and ground state.", "r²SCAN puts the magnetic metals Cr, Fe and Co too low in energy beside many of their compounds, so one that has been made can seem unstable, most of all where that element is among its competing phases.", "r²SCAN can give a metal moments that are too large, or that the real one lacks, and can choose the wrong order."], "caution": "The crystal's structure or ground state is in some doubt; see the notes after the results.", "values": {"plasma_frequency_eV": 4.19, "rms_fermi_velocity_1e5_m_per_s": 2.92, "resistivity_times_mean_free_path_1e-16_ohm_m2": 9.03, "lowest_plasma_frequency_eV": 3.85, "highest_plasma_frequency_eV": 4.81, "resistivity_times_mean_free_path_along_best_axis_1e-16_ohm_m2": 6.23, "resistivity_times_mean_free_path_along_worst_axis_1e-16_ohm_m2": 11.7}, "structure": {"cell": {"a": 5.401, "c": 4.387}, "sites": [["Fe", "1a", 0, 0, 0], ["Rh", "3j", 0.4999, 0.5001, 0], ["Rh", "3k", 0.8325, 0.1675, 0.5], ["Pt", "1d", "1/3", "2/3", 0.5]], "relaxed_in": "r²SCAN", "starting_structure": "a calculated one from the Alexandria database"}, "ground_state": {"method": "r²SCAN", "program": "dft", "energy_above_hull_meV_per_atom": 61, "magnetic_order": "antiferromagnetic", "kind_of_order_is_decided_in_this_method": false}, "notes_on_the_results": {"notes": ["The plasma frequency is 3.85 eV in the ab plane and 4.81 along c, with a root mean square of 4.19. On their own k-mesh, these sums have 1.09 states per eV and atom at the Fermi level.", "The resistivity times λ is 11.7 × 10⁻¹⁶ Ω m² in the ab plane and 6.23 along c, with a harmonic mean of 9.03.", "The remaining notes are on the crystal's structure and ground state.", "The magnetic order is undecided, since the lowest states are too close to rank with confidence."]}, "run_times": {"this_property": ["r²SCAN single point with band energies, 46 runs (16 atoms, 600 k-points, spin-polarised): from 57 s (bands at 208 k-points) to 7.0 min (bands at 320 k-points) on 16 vCPUs, summing to 2.0 h.", "BoltzTraP2, band interpolation and Boltzmann transport, 5 runs (16 atoms): from 4 s (32 bands, 72 irreducible k-points) to 60 s (34 bands, 2,796 irreducible k-points) on 4 vCPUs (AMD EPYC), summing to 87 s.", "BoltzTraP2, band interpolation and Boltzmann transport (16 atoms, 34 bands, 7,530 irreducible k-points): 4.2 min on 32 vCPUs (Intel Xeon).", "Together these used 34 vCPU-hours."]}}